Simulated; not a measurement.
{"formula": "ZnGa2S4", "space_group": "P-42m", "property": "lattice thermal conductivity", "of": {"temperature_K": 600}, "method": {"name": "the phonons' Boltzmann equation with three-phonon, four-phonon and isotope scattering, and wave-like tunnelling between branches, on forces from r²SCAN", "program": "The DFT code, phono3py 4.13 and FourPhonon 1.3, with our own scripts for the force constants", "known_error": "In our test of r²SCAN near 300 K on 44 crystals that are bonded in three dimensions, it lay typically 13% above single crystals' measured values and 50% above polycrystals', and one in ten was off by a factor of 2."}, "notes": ["The crystal is taken as perfectly ordered, and any mixing of its elements on one kind of site, as in a solid solution, would usually lower the conductivity, and greatly if their masses differ widely.", "The conductivity is a mean over directions, for the perfect lattice as it is at 0 K, whether or not that survives to this temperature.", "The force constants were fitted to the forces in 148 randomly displaced supercells, with Born charges found by perturbation theory with r²SCAN.", "The strongest bonds set the cubic forces' share, which says little of a loosely held atom.", "The carriers' medians are weighted by the heat that each mode carries, and that of the free path needn't be the product of the other two. These medians follow whichever modes still carry the heat, so more scattering can raise them.", "Branches are counted from the lowest at each wavevector.", "The phonons' mesh has 1,859 wavevectors, and a listed mode's share of the heat is that of all its equivalent wavevectors together. The modes nearest Γ also stand for the longer waves that the mesh misses, so their shares, and those of the lowest frequencies, depend on the mesh.", "Tunnelling between branches is in the conductivity, and is left out of the shares of the heat and of the medians.", "The grains' walls are taken to scatter every phonon. The values by axis within one grain have the bulk crystal's tunnelling.", "Wavevectors q are in the reciprocal axes of the conventional cell.", "The remaining notes are on the crystal's structure and ground state.", "A real form can lie above another if it is made at high pressure or temperature. DFT can also misrank two forms, as r²SCAN puts rutile above anatase, and hcp Co above bcc.", "The gap in r²SCAN is typically 20 to 30% too narrow, by our tests."], "caution": "The crystal's structure or ground state is in some doubt; see the notes after the results.", "structure": {"cell": {"a": 5.191, "c": 5.387}, "sites": [["Zn", "1a", 0, 0, 0], ["Ga", "2f", 0.5, 0, 0.5], ["S", "4n", 0.2621, 0.2621, 0.2453]], "relaxed_in": "r²SCAN", "starting_structure": "a calculated one from the Materials Project"}, "values": {"conductivity_W_per_m_K": 7.1, "conductivity_by_axis_W_per_m_K": {"a": 7.5, "b": 7.5, "c": 6.3}, "isotopically_pure_conductivity_W_per_m_K": 7.2, "conductivity_in_100_nm_grains_W_per_m_K": 4.2, "conductivity_by_axis_within_one_100_nm_grain_W_per_m_K": {"a": 4.7, "b": 4.7, "c": 3.4}, "frequency_below_which_heat_is_carried_in_100_nm_grains_cm-1": {"50%": 69, "90%": 121}, "percent_of_heat_by_the_lowest_three_branches_in_100_nm_grains": 78, "lattice_thermal_diffusivity_mm2_per_s": 3.7, "isochoric_heat_capacity_MJ_per_m3_K": 1.94, "heat_carriers": {"median_free_path_nm": 60, "median_speed_km_per_s": 2.9, "median_lifetime_ps": 18, "percent_of_heat_capacity_that_carries_half_the_heat": 1.0}, "frequency_below_which_heat_is_carried_cm-1": {"50%": 55, "90%": 108}, "percent_of_heat_by_frequency_cm-1": {"0 to 20": 8, "20 to 40": 27, "40 to 60": 23, "60 to 80": 18, "80 to 100": 11, "100 to 120": 7, "120 to 140": 3, "over 140": 4}, "percent_of_heat_by_branch": {"1": 30, "2": 24, "3": 31, "4": 4, "5": 2, "6": 2, "7 to 21": 6}, "modes_that_carry_the_most_heat": [{"branch": 3, "at": "q = (1/13, 0, 0)", "equivalent_wavevectors": 4, "frequency_cm-1": 24, "speed_km_per_s": 4.8, "lifetime_ps": 140, "percent_of_heat": 4.8}, {"branch": 3, "at": "q = (1/13, 0, 1/11)", "equivalent_wavevectors": 8, "frequency_cm-1": 39, "speed_km_per_s": 4.9, "lifetime_ps": 50, "percent_of_heat": 3.5}, {"branch": 3, "at": "q = (0, 0, 1/11)", "equivalent_wavevectors": 2, "frequency_cm-1": 26, "speed_km_per_s": 4.5, "lifetime_ps": 170, "percent_of_heat": 3.1}, {"branch": 1, "at": "q = (1/13, 0, 1/11)", "equivalent_wavevectors": 8, "frequency_cm-1": 18, "speed_km_per_s": 2.4, "lifetime_ps": 150, "percent_of_heat": 2.4}, {"branch": 1, "at": "q = (2/13, 1/13, 0)", "equivalent_wavevectors": 8, "frequency_cm-1": 29, "speed_km_per_s": 3.8, "lifetime_ps": 49, "percent_of_heat": 1.5}, {"branch": 3, "at": "q = (1/13, 1/13, 0)", "equivalent_wavevectors": 4, "frequency_cm-1": 40, "speed_km_per_s": 5.4, "lifetime_ps": 38, "percent_of_heat": 1.5}, {"branch": 2, "at": "q = (1/13, 0, 0)", "equivalent_wavevectors": 4, "frequency_cm-1": 19, "speed_km_per_s": 3.8, "lifetime_ps": 67, "percent_of_heat": 1.4}, {"branch": 3, "at": "q = (1/13, 1/13, 1/11)", "equivalent_wavevectors": 8, "frequency_cm-1": 51, "speed_km_per_s": 5.4, "lifetime_ps": 19, "percent_of_heat": 1.4}], "heat_capacity_weighted_anharmonic_linewidth_percent_of_frequency": 1.7, "cubic_forces_at_classical_thermal_displacements_percent_of_harmonic": 25, "four_phonon_percent_of_heat_carrying_phonons_scattering": 14, "tunnelling_percent_of_conductivity": 2}, "ground_state": {"method": "r²SCAN", "program": "dft", "energy_above_hull_meV_per_atom": 9, "magnetic_order": "none"}, "notes_on_the_results": {"notes": ["The conductivity would be 18% higher without four-phonon scattering, and 2% lower in the relaxation-time approximation.", "Our own correction for the longest sound waves, which phono3py's mesh samples poorly, gives 10% of the conductivity.", "Tunnelling isn't calculated again for the mean values without four-phonon scattering, with one isotope of each element and in grains, but is held at 0.13 W/(m K).", "By the fitted force constants, the lowest optical mode at Γ is 100 cm⁻¹, moving the atoms mostly perpendicular to c, with 48% of its kinetic energy on Zn, 33% on Ga and 18% on S; and the lowest mode of the waves that double the cell, at A, is 58 cm⁻¹, moving the atoms mostly perpendicular to c, with 69% of its kinetic energy on Ga and 31% on S.", "A separate calculation of its harmonic spectrum, by frozen waves, found no imaginary mode at its own wavevectors.", "The remaining notes are on the crystal's structure and ground state.", "The crystal lies 9 meV per atom above another structure of this formula, one from the Materials Project in space group I-4."]}, "run_times": {"this_property": ["Drawing of randomly displaced supercells: 1 s on 4 vCPUs (AMD EPYC).", "r²SCAN single point, 74 runs: from 7 s to 13 s (both of those: 35 atoms, 12 k-points) on 16 vCPUs (AMD EPYC), summing to 13 min.", "r²SCAN single point, 78 runs: from 11 s (21 atoms, 12 k-points) to 26 s (28 atoms, 16 k-points) on 4 vCPUs (AMD EPYC), summing to 24 min.", "r²SCAN DFPT permittivity and Born charges with their ground state (7 atoms, 96 k-points, further k-points of its own for the field's response): 44 s on 4 vCPUs (AMD EPYC).", "phono3py and FourPhonon, phonon Boltzmann transport with three-phonon scattering and randomly sampled four-phonon processes, after a fit of force constants to given forces (7 atoms, 1,859 three-phonon q-points): 4.1 min on 16 vCPUs (AMD EPYC).", "Together these used 6.1 vCPU-hours."]}}